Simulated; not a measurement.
{"formula": "MnZn2", "space_group": "I4_1/amd", "property": "orbital make-up of the electronic states", "method": {"name": "r²SCAN, with Löwdin's projections of the states", "program": "our DFT code", "known_error": "In our tests on 61 crystals, our DFT code and VASP agreed within 0.05 eV on a centre and 1 point on a share nine times in ten, but another choice of orbitals often changes a share by 10 to 60% of itself, and typically moves a centre by 0.1 eV, or by 0.3 for an early metal's d and 0.7 for a metal's p."}, "notes": ["Our DFT code projects the states on free atoms' orbitals, made orthogonal by Löwdin's method, and our own script averages over energy, so counts and shares are approximate.", "A shell's centre is the mean energy of the middle 80% of its filled states, over all its element's atoms, and its marks are the means around their 10% and 90% points. Its count includes its share of the bonds, so a formally empty shell has one too.", "In our tests against measurement (in arXiv:1505.05245 and arXiv:2007.11150), r²SCAN put the d states of Zn and Cd 1.6 to 3.2 eV too high.", "Energies are from the Fermi level, and states are counted down to −12 eV, or −17 for Zn 3d. A shell may have gaps between its marks, so its centre is a mean and needn't be a level. Weight in a distant band can pull a mark far out, and the centre too.", "Densities of states are of both spins, and are converged to about 5%, except beside narrow peaks and in dips. Those at the Fermi level are averaged over about 0.1 eV, so beside a steep edge they take in its tail.", "The rest of the states lies in shells that aren't named, such as most elements' outer s, or in no orbital, as between the atoms. Most metals' empty p shells aren't projected on, so their neighbours' counts and shares take in part of that weight.", "The remaining notes are on the crystal's structure and ground state.", "r²SCAN can give a metal moments that are too large, or that the real one lacks, and can choose the wrong order.", "r²SCAN's large moments on Mn made several metals' volumes over 5% too large in our tests."], "caution": "The crystal's structure or ground state is in some doubt; see the notes after the results.", "values": {"filled_shells": {"Mn 3d": {"electrons_per_atom": 5.9, "centre_eV": -2.73, "lower_mark_eV": -4.4, "upper_mark_eV": -0.8}, "Zn 3d": {"electrons_per_atom": 10.0, "centre_eV": -7.65, "lower_mark_eV": -8.2, "upper_mark_eV": -7.1}}, "states_at_the_fermi_level_per_eV_per_atom": 0.54, "mean_states_per_eV_per_atom_in_ranges_from_the_fermi_level": {"−1.5 to 0 eV": 0.43, "−0.3 to 0 eV": 0.52, "0 to 0.3 eV": 0.52, "0 to 1.5 eV": 0.44}, "shares_at_the_fermi_level_percent": {"Mn 3d": 63, "Zn 3d": 2, "the rest": 36}, "states_at_the_fermi_level_per_eV_per_atom_of_its_element": {"Mn 3d": 1.02, "Zn 3d": 0.013}}, "structure": {"origin_choice": 2, "cell": {"a": 3.845, "c": 22.577}, "sites": [["Mn", "8e", 0, 0.25, 0.2939], ["Zn", "8e", 0, 0.25, 0.126], ["Zn", "8e", 0, 0.25, 0.7903]], "relaxed_in": "r²SCAN", "starting_structure": "a calculated one from the Alexandria database"}, "ground_state": {"method": "r²SCAN", "program": "our DFT code", "energy_above_hull_meV_per_atom": 20, "magnetic_order": "antiferromagnetic"}, "notes_on_the_results": {"notes": ["Within 1.5 eV of the Fermi level the density of states, per eV and atom and averaged over about 0.1 eV, is highest (0.66) at the upper end of that range. Within 1.5 eV of the Fermi level it is lowest (0.28) at +1.05 eV.", "The remaining notes are on the crystal's structure and ground state.", "Another structure of this formula, one built by analogy with a form of MnBe₂, in space group P6_3/mmc, lies 20 meV per atom below the crystal."]}, "run_times": {"this_property": ["Our DFT code, r²SCAN single point with density of states (12 atoms, 9×9×9 k-mesh, 17×17×17 k-mesh for the density of states, spin-polarised): 2.0 min on 16 vCPUs (AMD EPYC)."]}}